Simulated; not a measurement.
{"formula": "GdRh3C", "space_group": "Pm-3m", "property": "shifts of the vibrations at Γ with pressure", "method": {"name": "harmonic modes at Γ, from force constants by displacements in r²SCAN, in cells with 2% less and more volume, with the shape and atoms relaxed, in the same magnetic order", "program": "The DFT code, with our own scripts for the modes and their slopes", "known_error": "In our only test on a metal, Sb, the slope was nearly twice the measured one, while in 14 insulators without moments, half of 62 measured slopes, all under 10 cm⁻¹ per GPa, were met within 0.4."}, "notes": ["A Grüneisen parameter is −d ln ν/d ln V, and a slope is that times the frequency over the bulk modulus, both at zero pressure and 0 K.", "In our tests, two codes' Grüneisen parameters differed by up to 0.15 for lines above 170 cm⁻¹, and mostly by up to 0.4 for those from 90 to 150, and none under 90 was compared. For a line near 90 cm⁻¹ that pressure softens fast, they were −5.9 and −4.4.", "In our tests on 20 non-magnetic metals in r²SCAN, 1.5 times the k-points along each axis changed the highest line's Grüneisen parameter by 3% or less in 18, and by 10 and 14% in the other two.", "The k-points can move a metal's low modes far: in our tests a denser mesh raised one by half in one metal, and made a large imaginary one real in another.", "The remaining notes are on the crystal's structure and ground state.", "r²SCAN can choose the wrong magnetic order in a metal."], "caution": "Some of these results are doubtful; see the notes after them.", "structure": {"cell": {"a": 4.166}, "sites": [["Gd", "1a", 0, 0, 0], ["Rh", "3c", 0, 0.5, 0.5], ["C", "1b", 0.5, 0.5, 0.5]], "relaxed_in": "r²SCAN", "starting_structure": "a calculated one from the Materials Project"}, "values": {"highest_mode_slope_cm-1_per_GPa": 8.0, "highest_mode_gruneisen_parameter": 5.49, "least_gruneisen_parameter_of_modes_from_50_cm-1": 0.8, "modes": [{"frequency_cm-1": 104, "symmetry": "T1u", "allowed_in": "infrared", "gruneisen_parameter": 0.8, "slope_cm-1_per_GPa": 0.4, "kinetic_energy_and_motion": "Rh 69%, Gd 18%"}, {"frequency_cm-1": 145, "symmetry": "T2u", "allowed_in": "neither Raman nor infrared", "gruneisen_parameter": 1.6, "slope_cm-1_per_GPa": 1.1, "kinetic_energy_and_motion": "Rh 100%"}, {"frequency_cm-1": 149, "symmetry": "T1u", "allowed_in": "infrared", "gruneisen_parameter": 2.3, "slope_cm-1_per_GPa": 1.6, "kinetic_energy_and_motion": "Rh 49%, Gd 49%"}, {"frequency_cm-1": 306, "symmetry": "T1u", "allowed_in": "infrared", "gruneisen_parameter": 5.49, "slope_cm-1_per_GPa": 8.0, "kinetic_energy_and_motion": "C 82%, Rh 18%; stretches Rh–C"}], "bulk_modulus_GPa": 209}, "ground_state": {"method": "r²SCAN", "program": "dft", "energy_above_hull_meV_per_atom": 7, "magnetic_order": "antiferromagnetic", "kind_of_order_is_decided_in_this_method": false}, "notes_on_the_results": {"notes": ["If it's really a metal, free electrons largely hide the infrared lines.", "A separate calculation of its harmonic spectrum, by frozen waves, found no imaginary mode at its own wavevectors.", "The remaining notes are on the crystal's structure and ground state.", "The magnetic order is undecided, since the lowest states are too close to rank with confidence."]}, "run_times": {"this_property": ["r²SCAN relaxation in a fixed cell, 3 runs (10 atoms, 9×9×9 k-mesh, spin-polarised, 1 step): 9 to 12 s each on 16 vCPUs (AMD EPYC), summing to 31 s.", "r²SCAN finite-difference Γ-point phonons with their ground state, 3 runs (10 atoms, 9×9×9 k-mesh, spin-polarised): 3.6 to 7.6 min each on 16 vCPUs (Intel Xeon), summing to 16 min.", "Together these used 4.3 vCPU-hours."]}}